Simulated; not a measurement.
{"formula": "LaYGe", "space_group": "I4/mmm", "property": "optical response and colour of a metal", "method": {"name": "r²SCAN", "program": "dft", "known_error": "In our tests on 21 metals, its reflectance near 633 nm missed the measured one by 4 percentage points in the median, but by 19 to 28 in copper, TiN and AuAl₂, and in an earlier test by 38 in VN."}, "notes": ["The spectrum is that of independent particles, without local fields or spin–orbit coupling. The free electrons' damping isn't calculated, but taken as 0.1 eV. The transitions between bands are smeared by 0.1 eV, and their lifetimes, which would smooth peaks and dips, are left out.", "A reflectance is a flat surface's at normal incidence, and the colour is that of its mirror reflection in daylight. They and ε are means over polarisations. The film is free-standing and has that mean ε, and the sunlight is AM1.5G. The sphere is far smaller than the wavelength, and a value for a range is a mean over photon energy.", "These are the figures of the magnetic order that is given, and can change much with that order. The plasma energy and colour can be far off if the moments are false. r²SCAN misplaces the f levels of La, so the transitions from or to them are unreliable.", "The lowest plasmon is taken as the first energy at which ε₁ rises through zero with an ε₂ under 2, or under 5 if that zero is sharp. The strongest peak of energy loss can lie far higher. Over 8 eV ε₁ often grazes zero, so the plasmon can be many eV wide, and another zero could have counted. Its energy hasn't been tested against measurement.", "The remaining notes are on the crystal's structure and ground state.", "r²SCAN can give a metal moments that are too large, or that the real one lacks, and can choose the wrong order."], "structure": {"cell": {"a": 4.541, "c": 16.719}, "sites": [["La", "4e", 0, 0, 0.181], ["Y", "4c", 0, 0.5, 0], ["Ge", "4e", 0, 0, 0.3748]], "relaxed_in": "r²SCAN", "starting_structure": "a calculated one from the Alexandria database"}, "values": {"unscreened_plasma_energy_of_free_electrons_eV": 2.3, "least_unscreened_plasma_energy_over_polarisations_eV": 1.15, "polarisation_of_plasmon_and_onset": "across c", "lowest_plasmon_eV": 13.18, "interband_onset_eV": null, "reflectance_percent": {"450 nm": 41, "550 nm": 47, "633 nm": 51, "650 nm": 51}, "permittivity_at_633_nm": {"ε1": 2.0, "ε2": 19}, "interband_ε2": {"0.5 eV": 18, "0.75 eV": 17, "1 eV": 19, "1.25 eV": 18, "1.5 eV": 21, "2 eV": 18, "3 eV": 11, "5 eV": 11}, "colour_CIELAB": {"L*": 74, "a*": 2, "b*": 7, "C*": 7}, "sunlight_absorbed_by_an_opaque_piece_percent": 53, "daylight_through_a_10_nm_film_percent": 31, "width_of_hyperbolic_range_eV": 0.0, "absorption_of_a_small_sphere_in_water_um2_per_um3": {"400 to 700 nm": 17, "700 to 1350 nm": 5.0}, "mean_interband_ε2_from_800_to_2500_nm": 18}, "ground_state": {"method": "r²SCAN", "program": "dft", "energy_above_hull_meV_per_atom": 36, "magnetic_order": "ferromagnetic"}, "notes_on_the_results": {"notes": ["The free electrons' plasma energy is 2.30 eV (2.7 across c and 1.1 along c). The plasmon is given for light polarised across c, where the crystal conducts best. That polarisation's ε₁ first rises through zero at 0.58 eV, but with an ε₂ of 19 that is too damped to count as a plasmon. The lowest zero that is sharp, or has little loss, is the plasmon at 13.18 eV.", "Up to 8 eV, the mean ε₂ of the transitions between bands has local peaks of 21 at 1.6 eV and 11 at 5.0 eV. For light polarised across c, the ε₂ of the transitions between bands is already over 1 at 0.3 eV, the lowest energy that is looked at, so no onset is given. A clear window, in which it stays under 1 just above the plasmon, is looked for only where the plasmon lies under 5 eV.", "At 633 nm, by axis, ε is 4.0 + 17i across c and −2.1 + 22i along c. Depending on the polarisation, it reflects 48% across c and 57% along c, a contrast of 9 points.", "The absorption of a small sphere of it in water has no strong, clear peak between 0.5 and 5 eV, but rises to 49 μm² per μm³ by 5 eV. The sphere's plasmon needs ε₁ near −3.5 and a small ε₂.", "From 5.30 eV to 5.92 eV, ε₁ is negative for one polarisation and positive for another, and that is the widest of several such stretches. But to count as hyperbolic it has to be larger in size than ε₂ in both, and no such range is 0.05 eV wide. Within that stretch it comes nearest at 5.60 eV, where ε is −2.7 + 7.9i across c and 1.3 + 6.4i along c."]}, "run_times": {"this_property": ["r²SCAN single point with independent-particle optics (6 atoms, 512 k-points, 120 bands, k·p interpolation between the k-points, spin-polarised): 2.0 min on 4 vCPUs (AMD EPYC)."]}}